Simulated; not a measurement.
{"formula": "BaCuF4", "space_group": "Cmc2_1", "property": "dielectric response", "method": {"name": "r²SCAN finite displacements for the vibrations and the Born charges, by forces and Berry phases, and HSE06 perturbation theory for the electronic permittivity, at 0 K, in its magnetic order and averaged over that order's domains", "program": "dft", "known_error": "In our tests of this method on magnetic insulators in which HSE06 gave a value, most of them with a U, the electronic permittivity was typically 5% from the measured one (12 crystals, whose mean errors reached 10%), and the static one typically 7% (15, many measured at room temperature, whose mean errors reached 21%)."}, "notes": ["Perturbation theory here doesn't take r²SCAN with spin, so the electronic permittivity is HSE06's, on the same structure.", "The indices and the reflectance, at normal incidence, hold well below the gap and above the vibrations, and the polarisability is by Clausius and Mossotti's relation. A single permittivity is a mean over directions, and the single index and the reflectance follow from the mean electronic permittivity. The principal indices are listed lowest first, and the birefringence is their spread.", "Tensors have x along a and y in the plane of a and b, and a Born tensor is that of the atom at its site's listed position, with a row for each direction of the field. An element's sites are numbered in the structure's order.", "The listed frequencies are harmonic, at Γ and transverse, with each degenerate set given once. Stability away from Γ wasn't calculated.", "The static permittivity is for a cell that keeps its shape, so it leaves out any part from a piezoelectric strain.", "The remaining notes are on the crystal's structure and ground state.", "r²SCAN can choose the wrong magnetic order, or give one to a crystal that really has none."], "caution": "Some of these results are doubtful; see the notes after them.", "structure": {"cell": {"a": 4.536, "b": 13.861, "c": 5.481}, "sites": [["Ba", "4a", 0, 0.1339, 0], ["Cu", "4a", 0, 0.4057, 0.0227], ["F", "4a", 0, 0.0717, 0.5181], ["F", "4a", 0, 0.3009, 0.2407], ["F", "4a", 0, 0.3238, 0.7494], ["F", "4a", 0, 0.4817, 0.3193]], "relaxed_in": "r²SCAN", "starting_structure": "a measured one from the Crystallography Open Database"}, "values": {"static_permittivity": 10.9, "electronic_permittivity": 2.44, "ionic_permittivity": 8.48, "refractive_index": 1.56, "principal_refractive_indices": [1.538, 1.563, 1.581], "birefringence": 0.043, "reflectance_below_the_gap": 0.048, "electronic_polarisability_Å3_per_formula_unit": 6.66, "static_permittivity_tensor": [[12.3, 0, 0], [0, 10.5, 0], [0, 0, 9.96]], "electronic_permittivity_tensor": [[2.37, 0, 0], [0, 2.44, 0], [0, 0, 2.5]], "born_charges_e": [{"site": "Ba", "mean": 2.68, "tensor": [[2.72, 0, 0], [0, 2.67, 0.18], [0, 0.14, 2.66]]}, {"site": "Cu", "mean": 2.03, "tensor": [[1.81, 0, 0], [0, 2.01, -0.01], [0, -0.09, 2.27]]}, {"site": "F1", "mean": -1.28, "tensor": [[-1.54, 0, 0], [0, -1.01, -0.05], [0, -0.06, -1.28]]}, {"site": "F2", "mean": -1.19, "tensor": [[-0.98, 0, 0], [0, -1.53, 0.13], [0, 0.02, -1.07]]}, {"site": "F3", "mean": -1.17, "tensor": [[-1.13, 0, 0], [0, -1.15, -0.28], [0, -0.1, -1.21]]}, {"site": "F4", "mean": -1.08, "tensor": [[-0.87, 0, 0], [0, -0.99, -0.26], [0, -0.61, -1.37]]}], "infrared_active_frequencies_cm-1": [68, 76, 94, 99, 113, 133, 140, 145, 149, 166, 167, 171, 189, 226, 230, 236, 242, 250, 288, 302, 320, 328, 445, 478, 505, 513, 540], "permittivity_that_each_adds": [1.14, 0.63, 0.08, 1.12, 0.94, 1.03, 0.01, 0.05, 0.26, 2.03, 0.05, 0.05, 0.08, 0.07, 0.11, 0.11, 0.11, 0.14, 0.01, 0.05, 0.06, 0.05, 0.01, 0.12, 0.11, 0.05, 0.03], "other_optical_frequencies_cm-1": [73, 126, 156, 175, 216, 264], "highest_polar_longitudinal_frequency_cm-1": 566}, "ground_state": {"method": "r²SCAN", "program": "dft", "energy_above_hull_meV_per_atom": 0, "magnetic_order": "antiferromagnetic"}, "notes_on_the_results": {"notes": ["Of the 8.48 that the ions add to the mean permittivity, 2.03 comes from the vibration at 166 cm⁻¹ (kinetic energy 69% F and 28% Cu), 1.14 from that at 68 cm⁻¹ (70% Ba, 20% F and 11% Cu) and 1.12 from that at 99 cm⁻¹ (50% F, 33% Ba and 17% Cu). The polar vibrations' mean frequency, weighted by what each adds and taken over inverse squares, is 109 cm⁻¹.", "The lowest optical vibration's kinetic energy is 70% Ba, 20% F and 11% Cu, and the highest one's 91% F.", "Where the gap without exact exchange is narrow or closed, as it is here, HSE06's electronic permittivity can be far off.", "For comparison, the crystal was relaxed again and calculated wholly in PBEsol, with a U of 7 eV on Cu. Its volume there is 0.7% smaller. That gives a mean electronic permittivity of 2.71 and a static one of 12.8, with the lowest vibration at 56 cm⁻¹. That relaxation, and any run in PBEsol with phonons or Berry phases, count in this record's times, but not in its values.", "The remaining notes are on the crystal's structure and ground state.", "Learned potentials relaxed some other structures of this formula and put them higher, and DFT didn't calculate them, so one may still be lower.", "Without a U, the gap in r²SCAN of a compound with moments on an open d shell can be several times too narrow."]}, "run_times": {"this_property": ["r²SCAN finite-difference Γ-point phonons with their ground state (24 atoms, 72 k-points, spin-polarised): 70 min on 16 vCPUs (AMD EPYC).", "r²SCAN single point with Berry-phase polarisation, 37 runs (24 atoms, 140 k-points, spin-polarised): 2.1 to 4.9 min each on 16 vCPUs (AMD EPYC), summing to 2.4 h.", "HSE06 single point (24 atoms, 24 k-points, spin-polarised): 72 s on 16 vCPUs (AMD EPYC).", "HSE06 DFPT permittivity and Born charges with their ground state (24 atoms, 24 k-points, spin-polarised): 44 min on 32 vCPUs (AMD EPYC).", "PBEsol+U single point, 4 runs (24 atoms, spin-polarised): from 12 s (18 k-points, light settings) to 21 s (36 k-points) on 4 vCPUs, summing to 67 s.", "PBEsol+U single point (24 atoms, 120 k-points, spin-polarised): 20 s on 16 vCPUs (AMD EPYC).", "PBEsol+U search for the lowest filling of the orbitals, 2 runs (24 atoms, 8 k-points, spin-polarised, light settings): 11 to 38 s each on 4 vCPUs.", "PBEsol+U relaxation (24 atoms, 36 k-points, spin-polarised, 6 steps): 21 s on 16 vCPUs (AMD EPYC).", "PBEsol+U single point with band energies, 3 runs (24 atoms, 120 k-points, spin-polarised): from 31 s (bands at 15 k-points) to 57 s (bands at 67 k-points) on 16 vCPUs (AMD EPYC), summing to 2.4 min.", "PBEsol+U DFPT Γ-point phonons, permittivity and Born charges with their ground state (24 atoms, 50 k-points, 72-point k-mesh for the field's response in a reduced basis, spin-polarised): 63 min on 16 vCPUs (AMD EPYC).", "Together these used 99 vCPU-hours."]}}